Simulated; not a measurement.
{"formula": "Sm3TlC", "space_group": "Pm-3m", "property": "Seebeck coefficient against doping and temperature", "of": {"carriers": "holes"}, "method": {"name": "Boltzmann equation at a constant relaxation time, on HSE06's bands without spin–orbit coupling", "program": "Our DFT code and BoltzTraP2 26.3.1", "known_error": "In our tests on five undoped semimetals at 300 K, it had the wrong sign in two, and missed the measured coefficients by 8 to 79 μV/K, while it gave another, Fe₂VAl, a false gap of about 1 eV. In later tests with our DFT code on ScAs and WSi₂, whose bands overlap by over 1 eV, it had the right signs, and missed their small coefficients by up to 7 μV/K. Our only test on a doped crystal whose bands overlap by over 0.1 eV in r²SCAN was Cu₃SbSe₄, which is really a semiconductor, and there it missed measured coefficients by up to 370 μV/K. Those tests were with spin–orbit coupling. Our tests had bands that were fitted to HSE06's levels at fewer k-points."}, "notes": ["Each mass is that of one parabolic band with as many holes and the same conductivity or Seebeck coefficient. Those are of the holes alone, and count the undoped crystal's own among them.", "While one sign of carrier conducts, the coefficient depends on how the relaxation time changes with energy, and not on its length. The second set of values has scattering in proportion to the density of states, which in doped crystals missed measurements by more, nearly always falling short, and sometimes had the wrong sign. Among undoped semimetals it had the measured sign in CoSi, NbP, NbAs, TaAs and ScAs, but on r²SCAN's bands not in Fe₂VAl.", "Doping only moves the Fermi level in the static crystal's bands, which is crude at 10²¹ per cm³. Phonon drag and polarons are left out, and whether the crystal can be so doped or so heated isn't calculated.", "The remaining notes are on the crystal's structure and ground state.", "Sm is calculated as trivalent, with its 4f electrons held in the core, so their moment and levels are left out. Its PAW file is pslibrary's, regenerated with an added f projector that was set by agreement with VASP.", "The ground state's values with spin–orbit coupling are our DFT code's without it, plus the changes that VASP finds in r²SCAN, since our DFT code can't add it with our PAW files that hold 4f electrons in the core."], "caution": "Some of these results are doubtful; see the notes after them.", "values": {"net_doping_per_cm3": [1e+18, 1e+19, 1e+20, 1e+21], "seebeck_coefficient_microvolt_per_K": {"300 K": [-5, 3, 74, 59], "600 K": [17, 21, 63, 113], "900 K": [23, 25, 50, 137]}, "seebeck_coefficient_with_scattering_by_density_of_states_microvolt_per_K": {"300 K": [10, 16, 54, 1], "600 K": [-7, -5, 12, 17], "900 K": [-25, -25, -16, 17]}, "conductivity_over_relaxation_time_1e18_per_ohm_m_s": {"300 K": [6.0, 6.0, 7.2, 42], "600 K": [12, 12, 13, 40], "900 K": [20, 20, 21, 39]}, "undoped_seebeck_coefficient_microvolt_per_K": {"300 K": -6, "600 K": 17, "900 K": 23}, "undoped_seebeck_coefficient_with_scattering_by_density_of_states_microvolt_per_K": {"300 K": 9, "600 K": -7, "900 K": -26}, "undoped_conductivity_over_relaxation_time_1e18_per_ohm_m_s": {"300 K": 6.0, "600 K": 12, "900 K": 20}, "undoped_carriers_of_each_sign_per_cm3": {"300 K": 5.8e+19, "600 K": 1.4e+20, "900 K": 2.6e+20}, "fermi_level_below_the_valence_band_top_eV": {"300 K": [0.01, 0.01, 0.04, 0.2], "600 K": [0.01, 0.01, 0.03, 0.18], "900 K": [0.0, 0.0, 0.02, 0.14]}, "conductivity_mass_in_electron_masses": {"300 K": [0.59, 0.59, 0.58, 0.67], "600 K": [0.62, 0.62, 0.62, 0.72], "900 K": [0.72, 0.72, 0.73, 0.81]}, "seebeck_mass_in_electron_masses": {"300 K": [1.5, 1.5, 1.5, 2.0], "600 K": [1.7, 1.7, 1.7, 2.2], "900 K": [2.1, 2.1, 2.1, 2.4]}, "highest_power_factor_over_relaxation_time_1e10_W_per_m_K2_s": {"300 K": 15, "600 K": 50, "900 K": 73}, "doping_at_that_power_factor_per_cm3": {"300 K": 1e+21, "600 K": 1e+21, "900 K": 1e+21}, "seebeck_coefficient_at_that_power_factor_microvolt_per_K": {"300 K": 59, "600 K": 113, "900 K": 137}, "overlap_of_these_bands_eV": 0.04}, "structure": {"cell": {"a": 5.039}, "sites": [["Sm", "3c", 0, 0.5, 0.5], ["Tl", "1a", 0, 0, 0], ["C", "1b", 0.5, 0.5, 0.5]], "relaxed_in": "r²SCAN", "starting_structure": "a calculated one from the Materials Project"}, "ground_state": {"method": "r²SCAN", "program": "our DFT code", "energy_above_hull_meV_per_atom": 0, "magnetic_order_without_4f_moments": "none"}, "notes_on_the_results": {"notes": ["HSE06's levels were calculated at every k-point. A rough fit to them, from r²SCAN's bands, served only to choose the first of those k-points.", "The bands have an overlap of 0.04 eV, against an overlap of 0.07 eV in r²SCAN. A narrow gap or an overlap can change much with the method, and these results with it. The 4f electrons of Sm are held in the core. That leaves out their moments, which would scatter the carriers, and their levels, which may lie in the gap and trap them.", "Within 0.3 eV of their top, the valence bands have maxima at a point near k = (0.1, 0, 0) (one valley), at a point near k = (0.06, 0.06, 0) (one valley, 0.12 eV lower), at R (one valley, shared by 3 bands, 0.19 eV lower) and at Γ (one valley, 0.20 eV lower). Here k is in the reciprocal axes of the conventional cell. Valleys with a barrier of under 15 meV between them count as one. Where two bands cross, the interpolation can make the crossing look like a valley.", "These bands leave out spin–orbit coupling, which our DFT code can't give with the PAW files that we made to hold 4f in the core. It would change the coefficient wherever it splits or moves a band's edge. In VASP's r²SCAN, the bands have an overlap of 0.11 eV with it, and an overlap of 0.09 eV without.", "The sums count the calculated bands' states within 1.2 eV of the band edges, with BoltzTraP2's limit on the Fermi function's argument (fd._FD_XMAX) set to 60. For the second set, our script finds the mean squared velocity at each energy in bins of 0.005 meV, on up to eight randomly shifted k-meshes.", "BoltzTraP2 interpolated the bands from 144 k-points that symmetry leaves distinct, and misses further points near the edges by about 2 meV. As a check, the sums were repeated with those further points in the interpolation, and on a coarser mesh of the interpolated bands, each time with other random shifts. That changes the given tables of Seebeck coefficients and conductivities by 1% or less, with a coefficient's size taken as at least 86 μV/K and at most 500.", "If the real crystal has a gap, even HSE06 may leave it too narrow or closed, since the structure was relaxed without one, which can move the bonds that set it.", "The undoped crystal's own electrons and holes change the coefficient by 10 μV/K or more up to 10²⁰ per cm³ at 300 K, up to 10²⁰ at 600 K and up to 10²¹ at 900 K, and the second set's often at heavier doping and lower temperature too. Those values, of which some even have their sign reversed, hang on the overlap, and on giving electrons and holes the same relaxation time.", "The undoped values hang on the overlap, and the coefficient above all on the assumption that electrons and holes have the same relaxation time. At 300, 600 and 900 K the two sets disagree even in its sign, so the bands alone don't settle it.", "The highest power factor is sought among the dopings of 10¹⁷ to 10²¹ per cm³ that give the coefficient the carriers' own sign, and leave the Fermi level within 0.5 eV of the overlap. At 300, 600 and 900 K it is still rising at one of those limits. At 300 K its coefficient is under 100 μV/K in size, so the carriers' own conduction of heat would leave a poor thermoelectric.", "The remaining notes are on the crystal's structure and ground state.", "The ground state's bands, in r²SCAN, touch or overlap only slightly, and that functional can close a real gap."]}, "run_times": {"this_property": ["Our DFT code, r²SCAN single point with band energies, 6 runs (5 atoms, 500 k-points): from 8 s (bands at 8 k-points) to 13 s (bands at 114 k-points) on 4 vCPUs (Intel Xeon), summing to 60 s.", "Gaussian-process model of a hybrid's correction to the bands, 5 runs: 1 to 2 s each on 4 vCPUs, summing to 9 s.", "Our DFT code, HSE06 single point with band energies, 6 runs (5 atoms, 54 k-points, light settings): from 68 s (bands at 20 k-points) to 18 min (bands at 207 k-points) on 16 vCPUs (Intel Xeon), summing to 26 min.", "BoltzTraP2, band interpolation and Boltzmann transport, 3 runs (5 atoms, 8 bands): from 32 s to 2.0 min (both of those: 144 irreducible k-points) on 4 vCPUs (AMD EPYC), summing to 3.4 min.", "BoltzTraP2, band interpolation and search for valleys (5 atoms, 8 bands, 144 irreducible k-points): 24 s on 4 vCPUs (AMD EPYC).", "Together these used 7.2 vCPU-hours."]}}